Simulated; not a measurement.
{"formula": "Bi3O5", "space_group": "C2/m", "property": "relaxed structure and formation energy", "method": {"name": "r²SCAN", "program": "dft", "known_error": "On oxides and halides in our tests, it missed measured formation enthalpies by 0.07 eV per atom and volumes by 1% on average. Its competing phases and elements may have used any of our builds. Put on one zero, their energies agreed within 0.13 meV per atom in nine of ten, but about one magnetic run in fifty ended in another state."}, "notes": ["The values with spin–orbit coupling rest on a further run, with no atom moved. All the others leave it out. In our tests on four compounds of Pb, formation energies lay 0.12 eV per atom below measured enthalpies on average without the coupling, and 0.03 below with it.", "The hull is built from a list of measured and predicted phases of these elements, in the same method. Most of those were relaxed by a learned potential and then loosely by DFT, which in a few left the potential's cell as it was.", "Without spin–orbit coupling, which lowers free atoms of Tl, Pb, Bi and Po, the cohesive energy is too high.", "The states at the Fermi level are averaged over about 0.1 eV.", "A label such as Bi1 counts that element's sites, in the structure's order.", "The formation energy is relative to rhombohedral Bi and O₂ molecules."], "caution": "Some of these results are doubtful; see the notes after them.", "structure": {"cell": {"a": 11.668, "b": 5.617, "c": 4.215, "beta": 110.04}, "sites": [["Bi", "2a", 0, 0, 0], ["Bi", "4i", 0.3188, 0, 0.2758], ["O", "2c", 0, 0, 0.5], ["O", "8j", 0.1646, 0.2492, 0.1489]], "relaxed_in": "r²SCAN", "before_relaxation": {"source": "a calculated one from the Materials Project", "space_group": "C2/c", "cell": {"a": 12.18, "b": 5.728, "c": 8.309, "beta": 110.84}, "sites": [["Bi", "4a", 0, 0, 0], ["Bi", "8f", 0.1847, 0.4962, 0.3417], ["O", "4e", 0, 0.8911, 0.25], ["O", "8f", 0.1575, 0.2369, 0.5486], ["O", "8f", 0.1625, 0.2513, 0.1114]]}}, "values": {"formation_energy_eV_per_atom": -1.154, "energy_above_hull_meV_per_atom": 70, "cohesive_energy_eV_per_atom": 3.78, "band_gap_eV": 0.0, "states_at_fermi_level_per_eV_per_atom": 0.09, "unenhanced_sommerfeld_coefficient_mJ_per_K2_per_mol_of_atoms": 0.22, "density_g_per_cm3": 9.05, "volume_Å3_per_atom": 16.22, "magnetic_order": "none", "formation_energy_with_spin_orbit_eV_per_atom": -0.982, "band_gap_with_spin_orbit_eV": 0.0, "states_at_fermi_level_with_spin_orbit_per_eV_per_atom": 0.1, "dimensions_of_bonding": 3, "is_polar": false, "nearest_neighbours_Å": {"Bi–O": 2.11}, "neighbours": {"Bi1": "6 O (2 at 2.11 and 4 at 2.28 Å) [BiO₆ octahedron, angles 76 to 104°]", "Bi2": "6 O (2 at 2.20, 2 at 2.34 and 2 at 2.75 Å)", "O1": "2 Bi at 2.11 Å (180° apart)", "O2": "4 Bi (3 at 2.20 to 2.34 and 1 at 2.75 Å)"}, "shortest_distances_of_other_pairs_Å": {"Bi–Bi": 3.5}, "lowest_mixture_of_other_formulas": [{"formula": "Bi4O7", "space_group": "P-1", "share_of_atoms": 0.688, "formation_energy_eV_per_atom": -1.197, "structure_is_from": "the Materials Project"}, {"formula": "Bi2O3", "space_group": "P2_1/c", "share_of_atoms": 0.312, "formation_energy_eV_per_atom": -1.284, "structure_is_from": "the Materials Project"}], "energy_above_that_mixture_meV_per_atom": 70}, "notes_on_the_results": {"notes": ["DFT reaches this structure both by itself and after a learned potential has taken the relaxation's first steps. Its relaxation looked for no distortion of lower symmetry, except any that an order of spins or orbitals brings. A separate calculation of its harmonic phonons, in the same method, gave an imaginary mode. That may mean that the crystal would distort at 0 K, but in a metal or a magnet it can also be only an error of that calculation. These values are for the structure as given.", "The crystal's relaxation began in space group C2/c with 16 atoms in the primitive cell, and ended within 0.03 Å of the higher symmetry of space group C2/m.", "Through its 6 O, Bi1 shares edges with 2 Bi, and corners with 10 Bi (Bi–O–Bi 111 to 180°). Through its 6 O, Bi2 shares edges with 7 Bi, and corners with 4 Bi (Bi–O–Bi 111 to 116°).", "No other structure of this formula was found to lie lower.", "No moments survive from a start with parallel spins.", "By the formula's charges, its Bi has a partly filled s shell, so in the real crystal those ions may split into two valences and open a gap. In our tests BaBiO₃, SrBiO₃ and BiO₂ were metals with one Bi site, but had gaps in lower forms with two."]}, "run_times": {"relaxation_and_ground_state": ["The learned potential PET-MAD, first guess at the structure, which DFT may not use (16 atoms): 15 s on 4 vCPUs (AMD EPYC).", "r²SCAN single point, 6 runs: from 5 s (16 atoms, 72 k-points, light settings) to 16 s (16 atoms, 36 k-points, spin-polarised) on 4 vCPUs (AMD EPYC), summing to 57 s.", "r²SCAN single point, 3 runs: from 7 s (16 atoms, 72 k-points, spin-polarised, light settings) to 11 s (16 atoms, 405 k-points) on 16 vCPUs (AMD EPYC), summing to 25 s.", "r²SCAN relaxation, 4 runs: from 6 s (8 atoms, 320 k-points, 2 steps) to 16 s (16 atoms, 200 k-points, 5 steps) on 16 vCPUs (AMD EPYC), summing to 40 s.", "r²SCAN single point with band energies (8 atoms, 360 k-points, bands at 467 k-points): 13 s on 16 vCPUs (AMD EPYC).", "r²SCAN single point with density of states (8 atoms, 135 k-points, 1,080-point k-mesh for the density of states): 8 s on 16 vCPUs (AMD EPYC).", "r²SCAN+SOC single point with density of states (8 atoms, 135 k-points, 1,080-point k-mesh for the density of states): 18 s on 16 vCPUs (AMD EPYC).", "Together these used 33 vCPU-minutes."]}}